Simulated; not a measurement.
{"formula": "LaNi2Al", "space_group": "Pmma", "property": "relaxed structure and formation energy", "method": {"name": "r²SCAN", "program": "dft", "known_error": "On alloys and other crystals with few anions or none in our tests, it missed measured formation enthalpies by 0.05 eV per atom and volumes by 1.5% on average. Its competing phases and elements may have used any of our builds. Put on one zero, their energies agreed within 0.13 meV per atom in nine of ten, but about one magnetic run in fifty ended in another state."}, "notes": ["A learned potential took the relaxation's first steps, and DFT finished it. No distortion of lower symmetry was looked for, except any that an order of spins or orbitals brings, so the crystal may be unstable against one.", "The hull is built from a list of measured and predicted phases of these elements, in the same method. Most of those were relaxed by a learned potential and then loosely by DFT, which in a few left the potential's cell as it was.", "In our tests the cohesive energies of 22 transition metals missed by 0.4 eV per atom on average, and a compound carries its elements' errors in proportion.", "The states at the Fermi level are averaged over about 0.1 eV.", "A label such as Ni1 counts that element's sites, in the structure's order.", "The formation energy is relative to double hcp La, ferromagnetic fcc Ni and fcc Al."], "structure": {"cell": {"a": 5.219, "b": 4.058, "c": 6.774}, "sites": [["La", "2e", 0.25, 0, 0.2938], ["Ni", "2b", 0, 0.5, 0], ["Ni", "2e", 0.25, 0, 0.88], ["Al", "2f", 0.25, 0.5, 0.6879]], "relaxed_in": "r²SCAN", "before_relaxation": {"source": "a calculated one from the Alexandria database", "space_group": "Pmma", "cell": {"a": 5.229, "b": 4.085, "c": 6.777}, "sites": [["La", "2e", 0.25, 0, 0.2933], ["Ni", "2b", 0, 0.5, 0], ["Ni", "2e", 0.25, 0, 0.8751], ["Al", "2f", 0.25, 0.5, 0.68]]}}, "values": {"formation_energy_eV_per_atom": -0.447, "energy_above_hull_meV_per_atom": 53, "cohesive_energy_eV_per_atom": 4.65, "band_gap_eV": 0.0, "states_at_fermi_level_per_eV_per_atom": 0.46, "unenhanced_sommerfeld_coefficient_mJ_per_K2_per_mol_of_atoms": 1.09, "density_g_per_cm3": 6.56, "volume_Å3_per_atom": 17.93, "magnetic_order": "none", "dimensions_of_bonding": 3, "is_polar": false, "nearest_neighbours_Å": {"Ni–Al": 2.41, "La–Ni": 2.8}, "neighbours": {"La": "7 Ni (1 at 2.80, 2 at 2.86 and 4 at 3.13 Å), 6 Al (4 at 3.31 and 2 at 3.35 Å) and 2 La at 3.82 Å", "Ni1": "2 Al at 2.48 Å, 6 Ni (4 at 2.55 and 2 at 2.61 Å) and 4 La at 3.13 Å [distorted icosahedron]", "Ni2": "2 Al at 2.41 Å, 4 Ni at 2.55 Å and 3 La (1 at 2.80 and 2 at 2.86 Å)", "Al": "4 Ni (2 at 2.41 and 2 at 2.48 Å) and 6 La (4 at 3.31 and 2 at 3.35 Å)"}, "shortest_distances_of_other_pairs_Å": {"Al–Al": 3.65}, "lowest_mixture_of_other_formulas": [{"formula": "La3Ni4Al2", "space_group": "C2/m", "share_of_atoms": 0.643, "formation_energy_eV_per_atom": -0.452, "structure_is_by_analogy": true}, {"formula": "LaNi4Al", "space_group": "Cmmm", "share_of_atoms": 0.214, "formation_energy_eV_per_atom": -0.419, "structure_is_from": "the Materials Project"}, {"formula": "NiAl", "space_group": "Pm-3m", "share_of_atoms": 0.143, "formation_energy_eV_per_atom": -0.676, "structure_is_from": "the Materials Project"}], "energy_above_that_mixture_meV_per_atom": 30}, "notes_on_the_results": {"notes": ["The crystal lies 53 meV per atom above another structure of this formula, one from Alexandria in space group R-3m. That structure has a formation energy of −0.500 eV per atom and 18.4 Å³ per atom, and is listed with 4 atoms in its primitive cell. On its own mesh of k-points, that structure's gap is zero in r²SCAN.", "The relaxed crystal is itself among the listed phases, one built by analogy with a form of LaNi₂In.", "No lower state came from starting with parallel spins."]}, "run_times": {"relaxation_and_ground_state": ["The learned potential PET-OMat, first guess at the structure, which DFT may not use (8 atoms): 9 s on 4 vCPUs (AMD EPYC).", "r²SCAN single point, 5 runs (8 atoms): from 9 s (224 k-points, spin-polarised, light settings) to 33 s (600 k-points) on 4 vCPUs, summing to 94 s.", "r²SCAN relaxation (8 atoms, 280 k-points, 5 steps): 7 s on 16 vCPUs (Intel Xeon).", "r²SCAN single point with band energies (8 atoms, 320 k-points, bands at 270 k-points): 11 s on 16 vCPUs (Intel Xeon).", "Together these used 12 vCPU-minutes."]}}